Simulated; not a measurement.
{"material": "amorphous As₃₅Ge₂₃In₁₀Se₃₂", "nominal_atomic_percent": {"As": 35.0, "Ge": 23.0, "In": 10.0, "Se": 32.0}, "how_its_cells_were_made": "A learned potential (a NEP) cooled 6 melts of about 100 atoms (starting temperature 1200 K) at 0.7 K/ps, under 0.3 GPa, and another, PET-MAD, annealed them. VASP, in r²SCAN+rVV10 without spin, then relaxed each glass's atoms and volume at 0 K. The melts were cooled under a load, which was chosen to bring six trial glasses near their measured densities. So fast a quench leaves more disorder than a real glass has, and the composition may really crystallise or unmix.", "cell": "Number 1 of 6. One cell's values scatter about the glass's.", "atoms_in_the_cell": {"As": 34, "Ge": 22, "In": 10, "Se": 31}, "structure": {"method": "A learned potential's quench, last relaxed in r²SCAN+rVV10 by our DFT code.", "cubic_cell_side_angstrom": 13.814, "positions_angstrom": {"As": [[1.23, 4.69, 13.38], [5.72, 6.83, 5.12], [8.87, 9.45, 7.07], [4.71, 3.36, 5.44], [5.12, 8.51, 6.78], [10.09, 13.62, 7.53], [2.92, 3.18, 0.51], [11.15, 9.17, 5.08], [9.49, 12.07, 2.07], [8.02, 12.28, 0.13], [6.68, 0.14, 1.43], [10.0, 1.89, 13.73], [12.29, 10.59, 6.74], [6.47, 12.4, 7.61], [7.45, 5.76, 6.55], [3.85, 4.61, 10.65], [10.33, 11.24, 8.1], [10.17, 13.24, 5.14], [12.42, 12.23, 4.89], [4.13, 11.7, 4.36], [13.17, 3.63, 0.81], [0.02, 13.78, 6.16], [7.79, 2.27, 3.9], [12.02, 6.06, 13.05], [1.65, 3.54, 11.2], [12.29, 2.13, 12.83], [7.52, 4.44, 2.8], [9.49, 4.78, 1.28], [10.69, 8.92, 10.13], [13.76, 4.32, 9.61], [6.37, 10.77, 3.91], [12.38, 0.49, 8.14], [10.34, 1.73, 4.11], [7.6, 12.9, 3.52]], "Ge": [[4.56, 2.64, 3.01], [3.36, 1.43, 6.02], [8.62, 5.83, 4.46], [4.69, 4.21, 12.97], [9.34, 13.72, 12.45], [7.82, 4.94, 13.3], [7.39, 2.63, 10.08], [11.59, 6.93, 6.02], [1.82, 9.91, 11.49], [10.62, 0.51, 1.93], [8.77, 5.92, 11.25], [13.42, 8.72, 3.93], [3.54, 5.57, 5.44], [8.36, 8.97, 9.44], [7.08, 3.36, 6.05], [10.44, 7.5, 12.04], [4.33, 12.96, 6.57], [6.73, 10.35, 6.3], [11.99, 4.28, 11.44], [10.0, 7.2, 1.72], [2.36, 12.16, 12.33], [3.48, 9.51, 5.23]], "In": [[5.79, 8.51, 12.05], [12.81, 12.52, 10.08], [2.77, 9.46, 1.22], [12.12, 10.43, 0.73], [5.11, 11.36, 9.67], [0.34, 1.85, 2.7], [2.6, 0.95, 9.57], [1.29, 7.4, 7.44], [11.27, 6.82, 8.65], [4.9, 12.27, 0.65]], "Se": [[7.93, 0.23, 10.55], [1.21, 8.45, 13.23], [7.0, 6.92, 9.96], [4.56, 12.97, 11.83], [6.66, 2.87, 13.11], [8.55, 7.99, 3.43], [0.13, 10.12, 9.88], [4.78, 2.58, 9.7], [9.29, 8.7, 13.78], [2.22, 12.15, 0.94], [2.94, 8.08, 3.38], [2.7, 0.88, 3.72], [0.92, 0.06, 11.53], [1.73, 2.3, 7.52], [10.83, 5.07, 4.71], [7.69, 1.85, 7.7], [10.12, 4.52, 9.76], [11.04, 12.09, 11.97], [2.8, 12.39, 8.38], [5.34, 9.68, 0.61], [13.13, 2.04, 5.14], [0.05, 6.5, 5.29], [12.86, 13.56, 1.65], [3.31, 5.93, 7.84], [2.94, 4.47, 2.51], [5.8, 6.29, 13.8], [7.35, 10.46, 11.04], [12.36, 7.5, 1.99], [1.56, 9.85, 6.56], [3.77, 9.03, 10.32], [13.78, 6.75, 9.71]]}}, "density": {"method": "The volume that VASP's r²SCAN+rVV10 gave after the learned potential's quench.", "known_error": "It was about 4% under the measured density in 32 chalcogenide glasses and films.", "g_per_cm3": 4.88}, "thermal_conductivity": {"method": "Calculated by the harmonic theory of Allen and Feldman, in r²SCAN+rVV10 without spin, by our plane-wave PAW DFT code. That relaxed the cell's atoms again at its volume, to 0.003 eV/Å, and found its force constants by perturbation theory, at 300 eV and Γ. They were interpolated to 4×4×4 wavevectors, with the long-ranged forces of the Born charges. A mode's diffusivity sums its couplings to the others by the heat flux, and we gave that sum's delta function a Gaussian's standard deviation of 0.46 meV, which is four spacings of the lower half of the modes. The modes have Bose–Einstein statistics, and the structure is frozen at every temperature. Anharmonicity, the long free paths of sound waves, any electrons' heat and a film's interfaces are left out.", "known_error": "It usually reads low, and it failed its check on changes. For about 35 chalcogenide glasses and films at room temperature, it gave a median of about 0.75 of the measured value, and 0.6 to 1.15 for eight in ten. Most bulk selenides read about 0.7, as did Ge₂Sb₂Te₅, the best-measured film, while one laboratory's films and two Te-rich glasses mostly read high. It followed the changes among bulk Ge–Ga–Se glasses, but among like tellurides it did worse than assuming none. Other temperatures are unchecked, and many such glasses soften or crystallise below 600 K.", "at_300_k_w_per_m_k": 0.187, "along_x_y_and_z_at_300_k_w_per_m_k": [0.193, 0.154, 0.214], "by_temperature_w_per_m_k": {"100 K": 0.166, "150 K": 0.178, "200 K": 0.183, "250 K": 0.185, "300 K": 0.187, "400 K": 0.188, "500 K": 0.189, "600 K": 0.189}}, "dielectric_response": {"method": "Perturbation theory in r²SCAN+rVV10 by our DFT code, on one shifted k-point, with the ions' part from the harmonic modes at Γ. One soft mode can dominate that part in a cell.", "known_error": "These weren't checked against measurements, and defect levels in a quenched cell's gap can inflate them. In 99 chalcogenide cells the electronic constant was a median 6% above that of a method in VASP, and the static one 9%. In this cell, the program warned that the k-points may be too few for this response.", "electronic_dielectric_constant": 11.0, "static_dielectric_constant": 17.1, "mean_born_charges_e": {"As": -0.27, "Ge": 1.91, "In": 2.89, "Se": -1.99}}, "run_times": ["r²SCAN+rVV10 relaxation, perturbation theory with a field and Allen–Feldman sums in our DFT code (97 atoms): 900 s on 16 vCPUs (AMD EPYC)."]}